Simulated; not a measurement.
{"formula": "FeTiO3", "space_group": "R-3", "property": "relaxed structure and ground state", "method": {"name": "PBEsol", "program": "VASP 6.6.1", "in_general": "The crystal is relaxed with density functional theory in VASP, a plane-wave PAW code, using PBEsol, a GGA functional, with spin. DFT starts from a learned potential's guess (PET-MAD or PET-OMat) where that lies near the starting structure, and from the starting structure too where the guess goes far. A few collinear magnetic orders are tried wherever a moment survives, and the relaxation keeps the starting symmetry unless such an order lowers it. All this is at 0 K, for perfectly ordered crystals, without zero-point energy, spin–orbit coupling, a Hubbard U or long-range dispersion forces. VASP gives the energies, forces and stresses, and our own optimiser moves the atoms and the cell, with the stress corrected for the finite cutoff.", "caveats": ["The ground state's runs didn't search the filling of the open d or f shell, so a state of lower energy, perhaps with a gap, may have been missed."]}, "caution": "Some of these results are doubtful; see the notes after them.", "structure": {"cell": {"a": 5.02, "c": 13.87}, "sites": [["Fe", "6c", 0, 0, 0.1491], ["Ti", "6c", 0, 0, 0.3517], ["O", "18f", 0.0171, 0.3638, 0.9199]], "relaxed_in": "PBEsol", "starting_structure": "a measured one from the Crystallography Open Database", "before_relaxation": {"space_group": "R-3", "cell": {"a": 5.088, "c": 14.091}, "sites": [["Fe", "6c", 0, 0, 0.1446], ["Ti", "6c", 0, 0, 0.3536], ["O", "18f", 0.0162, 0.373, 0.9217]]}}, "values": {"volume_Å3_per_atom": 10.09, "density_g_per_cm3": 4.99, "formation_energy_eV_per_atom": -2.268, "band_gap_eV": 0.0, "magnetic_order": "ferromagnetic", "net_spin_moment_μB_per_formula_unit": 4.0, "largest_atomic_spin_moment_μB": 3.33}, "measured": ["Measured at an unlisted temperature: a = 5.088 Å and c = 14.091 Å (Yamanaka et al., Physics and Chemistry of Minerals, 2007; COD 9010912). The relaxed volume is 4.2% smaller. In the measured cell, the relaxed fractional coordinates put every atom within 0.07 Å of its measured place."], "notes_on_the_results": {"notes": ["Relaxed FeTiO₃: space group R-3, 10 atoms in the primitive cell, 10.09 Å³ per atom, 4.99 g/cm³", "Neighbours: Fe has 6 O (3 at 2.03 and 3 at 2.12 Å) [FeO₆ octahedron, angles 79 to 100°]. Ti has 6 O (3 at 1.89 and 3 at 2.07 Å) [TiO₆ octahedron, angles 81 to 101°]. O has 2 Ti at 1.89 and 2.07 Å and 2 Fe at 2.03 and 2.12 Å. The shortest Fe–Ti distance is 2.81 Å, Fe–Fe 2.94 Å and Ti–Ti 2.94 Å.", "Formation energy: −2.268 eV per atom, from hcp Fe (space group P6_3/mmc, antiferromagnetic in PBEsol, unlike the real metal; PBEsol puts this form 36 meV per atom lower than bcc Fe), ω-Ti (space group P6/mmm; PBEsol puts this form 14 meV per atom lower than hcp Ti) and O₂ molecules.", "Magnetism: ferromagnetic, with a net moment of 4.00 μB per formula unit (μ₀M = 0.924 T). The moments within atomic spheres, whose radii are about 0.4 of each atom's shortest bond and so grow with it, are Fe 3.33, O 0.10 μB.", "This is the lowest state found from 14 collinear starts. On the structure relaxed from parallel spins, rougher runs with fewer k-points give the states these energies in meV per Fe, by the share of Fe–Fe pairs that are opposed: parallel, 0; none at 2.94 Å and half at 4.14 Å, +16.7; none at 2.94 Å and all at 4.14 Å, +36; 1/3 at 2.94 Å and all at 4.14 Å, +65; all at 2.94 Å and all at 4.14 Å, +239. With each relaxed and with the full k-points, the best other state of short period lies 34 meV per Fe higher. An order that turns over less often, as with two layers up and two down, or unevenly, as with one spin in four, lies closer to parallel spins, at +14.8 meV per Fe with the full k-points, but isn't counted as the best other state. The list leaves out further states, from +66 up.", "The Fe ions lie on a symmetry axis with their d level partly filled. Uniform strains that split it led to no clearly lower state, but no run started from a Jahn–Teller distortion that alternates from ion to ion. So PBEsol could have missed a gap that needs such a distortion, or an order of the orbitals or charges.", "Band gap (PBEsol): none, so it is a metal. The density of states at the Fermi level, averaged over about 0.1 eV, is 0.43 per eV per atom. Its spin polarisation is 100%, in favour of the minority spin. It is a half-metal: the majority spin has a gap of 1.69 eV, with the Fermi level 0.83 eV above the gap's lower edge."]}, "run_times": {"this_calculation": ["VASP, PBEsol single point, 13 runs (10 atoms): from 32 s (4×4×4 k-mesh, spin-polarised, light settings) to 3.4 min (8×8×8 k-mesh, spin-polarised) on 16 vCPUs, summing to 18 min.", "VASP, PBEsol single point, 10 runs (spin-polarised): from 75 s (20 atoms, 81 k-points, light settings) to 27 min (40 atoms, 128 k-points) on 32 vCPUs (AMD EPYC), summing to 70 min.", "The learned potential PET-OMat, finite-difference Hessian to precondition DFT's relaxation, 6 runs: from 9 s (10 atoms) to 15 s (40 atoms) on 4 vCPUs, summing to 73 s.", "VASP, PBEsol relaxation, 3 runs (10 atoms): from 1.7 min (5×5×5 k-mesh, 3 steps) to 7.1 min (6×6×6 k-mesh, 8 steps) on 16 vCPUs, summing to 14 min.", "VASP, PBEsol relaxation, 3 runs (spin-polarised): from 15 min (20 atoms, 256 k-points, 4 steps) to 37 min (40 atoms, 64 k-points, 4 steps) on 32 vCPUs (AMD EPYC), summing to 79 min.", "VASP, PBEsol single point with band energies (10 atoms, 8×8×8 k-mesh, bands at 307 k-points, spin-polarised): 11 min on 16 vCPUs (AMD EPYC).", "Together these used 91 vCPU-hours."]}}